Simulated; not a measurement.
{"formula": "IrPTe", "space_group": "Pbca", "property": "point defect", "of": {"defect": "N on P's site"}, "method": {"name": "r²SCAN supercell at one k-point, searched from several starting structures in PBEsol, corrected for its size, and set against HSE06's band edges", "program": "VASP 6.6.1, with our DFT code for the band edges and the permittivity, and pydefect 0.10.1 for the correction"}, "notes": ["Charges from +2 to −2 were calculated, in a supercell of 96 atoms whose images lie 12.2 Å apart. There, at one mean-value k-point, away from Γ, VASP relaxed 17 defect structures with PBEsol, and then, with r²SCAN, the best at each charge that the defect held. A relaxation stops, often at its first step in the second functional, once it is predicted to gain under 4 meV more in the first or 8 meV in the second, and that gain is counted. One that runs out of steps may have up to 50 meV left. The size correction (after Kumagai and Oba) uses a static permittivity of 20 to 24 by axis.", "N₂ is taken as no richer than at 1000 K and 1 bar, and all else is at 0 K.", "The remaining notes are on the crystal's structure and ground state.", "A real form can lie above another if it is made at high pressure or temperature. DFT can also misrank two forms, as r²SCAN puts rutile above anatase, and hcp Co above bcc."], "caution": "Some of these results are doubtful; see the notes after them.", "structure": {"cell": {"a": 6.069, "b": 6.089, "c": 12.305}, "sites": [["Ir", "8c", 0.0209, 0.174, 0.1418], ["P", "8c", 0.123, 0.5455, 0.1898], ["Te", "8c", 0.1197, 0.2112, 0.9271]], "relaxed_in": "r²SCAN", "starting_structure": "a calculated one from the Materials Project"}, "values": {"host_band_gap_eV": 1.53, "stable_charges": [0], "transition_levels": [], "formation_energy_with_fermi_level_at_valence_band_top_eV": {"0": 3.33, "-1": 4.99, "-2": 6.81}, "formation_energy_with_fermi_level_in_mid_gap_eV": 3.33, "growth_for_these_energies": {"favours_the_defect": "most", "chemical_potentials_from_elements_at_0_K_eV": {"N": -1.03, "P": -1.18}, "in_equilibrium_with": ["the phases into which the crystal would decompose, in its place", "N₂ gas at 1000 K and 1 bar", "solid IrP₂ from the Materials Project", "solid Ir₂P from the Materials Project"]}}, "ground_state": {"method": "r²SCAN", "program": "our DFT code", "energy_above_hull_meV_per_atom": 36, "magnetic_order": "none"}, "notes_on_the_results": {"notes": ["Aligned by the mean electrostatic potential, HSE06's valence-band top lies 0.38 eV below r²SCAN's, and its conduction-band bottom 0.10 eV above r²SCAN's, whose gap is 1.05 eV with the supercell's settings. These values leave out spin–orbit coupling, which hardly changes the ground state's gap. Unless it is said below, a deep level stays put while those edges move, so its depth changes by that edge's shift.", "The defect is neutral at every Fermi level, with no level in the gap. No negative state was found to be stable in the gap (though the crossing (0/−1) lies only 0.13 eV inside the conduction band).", "At a charge of 0, it has 1 Te at 2.15 Å and 3 Ir at 2.28 to 2.55 Å, where P had 3 Ir at 2.37 to 2.42 Å and 1 Te at 2.54 Å.", "These energies put the crystal 36 meV per atom above its competing phases of other formulas, so it is taken as level with them, which narrows the chemical potentials' range or fixes them.", "These numbers aren't settled, and are only for information. With the Fermi level at the valence-band top, the formation energy came out at 5.42 eV at a charge of +1.", "With the Fermi level at the valence-band top, the formation energy is 6.09 eV at a charge of +2. By these runs that charge is never stable, and in a larger cell the defect may not keep it.", "At a charge of −1 and −2, where it isn't stable, the last carriers may be the band's own, which only so small a cell holds near the defect. An electron that might trap itself beside it wasn't sought. Only the nearest neighbours are listed, so longer bonds may be left out.", "The remaining notes are on the crystal's structure and ground state.", "Another structure of this formula, one built by analogy with a form of IrAsTe, in space group P2_13, lies 28 meV per atom below the crystal.", "Without spin–orbit coupling, a narrow gap in r²SCAN of a compound of Sb, Te, Hg or Tl can be too wide as well as too narrow."], "on_the_method": {"known_error": "This sort of defect wasn't checked systematically, but donors' levels deeper than 0.1 eV were 0.4 eV from measured ones on average, and anion vacancies' 0.6 eV; formation energies were 0.5 eV off for Schottky and Frenkel pairs, nearly all in halides, and a like calculation of neutral oxygen vacancies was 0.8 eV off."}}, "run_times": {"this_property": ["Our DFT code, r²SCAN single point (24 atoms, 24 k-points): 15 s on 4 vCPUs (AMD EPYC).", "Our DFT code, HSE06 single point with band energies (24 atoms, 75 k-points, bands at 4 k-points): 6.2 min on 32 vCPUs (AMD EPYC).", "Our DFT code, r²SCAN single point with band energies (24 atoms, 75 k-points, bands at 4 k-points): 10 s on 16 vCPUs (AMD EPYC).", "Our DFT code, r²SCAN DFPT Γ-point phonons, permittivity and Born charges with their ground state (24 atoms, 48 k-points, further k-points of its own for the field's response): 3.3 min on 16 vCPUs (AMD EPYC).", "pydefect, finite-size charge corrections, 17 runs: 2 to 3 s each on 4 vCPUs, summing to 38 s.", "Its runs, timed or not, include those on the perfect crystal, and any on an element, but not those behind its hull of competing phases."]}}